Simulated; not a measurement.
{"step": "Al(C2H5)I* → Al(C2H5)* + I*", "face": "Al₃Ta(110)", "about": "Part of a network of reactions for the thermal atomic layer deposition of Al3Ta on itself. The slab was cut from the crystal at rev-vdW-DF2's lattice (a = 3.846, c = 8.550 Å), and is 8.1 Å thick, with its lowest 57% of atoms held and Al outermost. In rev-vdW-DF2 it had the lowest surface energy of 23 endings of 9 low-index faces that aren't polar, each in its smallest cell, at chemical potentials midway between those of the film's equilibria with its two neighbouring solids. In rev-vdW-DF2's tests of this slab with Cl, CO and an adatom, a finer k-mesh than the energies' moved an energy of adsorption by up to 0.01 eV (0.7%), a wider cell (where the site was the same) by 0.01 eV (0.6%), and more held layers by 0.04 eV (2.3%), where the percentages are of those energies' mean size.", "method": "Plane-wave PAW DFT in our DFT code. rev-vdW-DF2 made the structures and vibrations, from starts that learned potentials proposed, and r²SCAN+rVV10, optB88-vdW and RPBE are single points on those structures. optB88-vdW is close kin to rev-vdW-DF2, so their agreement shows little, and RPBE has no dispersion, so it binds large fragments too weakly. A star marks what is adsorbed. Each fragment is alone in its cell on a clean face, where a film that grows is crowded and rough. Energies are electronic, with no zero-point energy unless they say so. The slab is Al66Ta18, with its lowest 48 atoms held, in a cell of 1.40 nm² by 25 Å, with a dipole correction. Its k-mesh is 2×2 shifted for structures and 3×3 for energies, which are extrapolated from a Gaussian smearing of 0.2 eV. Each energy had a search for lower electronic states. rev-vdW-DF2's also tested for a magnet, and the other methods have spin only where it found one. Wavenumbers are with the slab held still, so by the reduced mass the stretch of a bond to one of its atoms is too low, by up to about half where that atom is much the lighter. Reactants and products are each at their lowest found, and apart, from runs that aren't among those timed here. Atoms count as bonded within 1.22 times the sum of their covalent radii plus 0.1 Å, and hollows of different stacking aren't told apart.", "search": "The learned potential PET-MAD began 18 scans and 40 guesses with the bonds half made, and refined the lowest, which it also tried at 24 other places. Another learned potential climbed from 32 copies of the lowest tops. DFT tried 3 of the lowest paths, and a lower one may exist. Moves between sites and conformers are taken to be faster than the step. One calculator jumped between all these structures, which is the likely cause of any warning on its trajectory's energy.", "known_errors": ["Against 15 barriers of small molecules on Ru, Rh, Ir and NiAl, derived from measurements (three are those of functionals that match molecular beams, one of them RPBE), the mean absolute error was 0.41 eV (46% of the mean size) in rev-vdW-DF2, 0.50 (55%) in r²SCAN+rVV10, 0.35 (39%) in optB88-vdW and 0.16 (18%) in RPBE. On average rev-vdW-DF2 put the 7 from the gas 0.56 eV (77%) too low, the 5 splittings on the surface 0.29 eV (31%) too low and the 3 recombinations 0.28 eV (22%) too high. In rev-vdW-DF2, 29 differences between them of over 0.2 eV (0.87 on average) were 58% off, and 86% had the right sign. So rev-vdW-DF2 missed our pass mark (0.2 eV and 25%, with differences under 50% off and 85% right in sign). RPBE met it. Trends between faces are barely tested. No measured case had a halogen, a precursor or a large ligand, or was on Mo or a silicide.", "In all 26 whole reactions that were checked against tabulated enthalpies (of metal halides, carbonyls and RuO₄), all four methods put the way from the gaseous precursor to the film too far uphill, by a mean 1.6 to 1.9 eV a molecule (47% to 57% of the mean size). Their spread doesn't show this error, and how it's shared among the steps is unknown.", "A random 162 steps were searched again on PET-MAD alone, about three times as hard and from another seed. In rev-vdW-DF2 its top was over 0.1 eV lower (about 14% of a typical barrier) in 24, and that much higher in 11. Only 10 of the lower ones were converged saddles that lead to the products, and those were at most 0.5 eV lower.", "As a test of the program alone, VASP made r²SCAN+rVV10 single points on the same structures for 1099 steps of smaller fragments without spin. Its barriers differed from our DFT code's by a mean 0.004 eV (0.6% of their mean size), and by at most 0.03."], "outcome": "The top is a saddle that was converged on DFT's forces, with a negative curvature along its mode. DFT relaxations from its two sides gave the structures before and after it. Those could stop at 0.05 eV/Å, so either may be a shelf and no true minimum.", "top_above_the_reactants_eV": {"rev-vdW-DF2": 0.31, "r²SCAN+rVV10": 0.32, "optB88-vdW": 0.31, "RPBE": 0.22, "range": "0.10 eV, 34% of their mean size (0.01 eV without RPBE)"}, "reaction_energy_eV": {"rev-vdW-DF2": 0.33, "r²SCAN+rVV10": 0.38, "optB88-vdW": 0.33, "RPBE": 0.22, "range": "0.16 eV, 51% of their mean size (0.05 eV without RPBE)", "signs": "agree"}, "rates": {"about": "By transition-state theory, at kT/h over the highest in free energy of the top and the two sides, with no tunnelling, diffusion or count of equivalent paths. Where two fragments meet, a constant is per site, and is to be multiplied by both coverages. The adsorbate's atoms vibrate harmonically on a rigid slab, with imaginary modes and those under 50 cm⁻¹ raised to that, which understates the entropy of what is loosely bound.", "°C": [200, 300, 400], "forward": {"rev-vdW-DF2_zero_point_change_to_the_top_eV": -0.01, "rev-vdW-DF2_prefactor_over_the_top_at_300_°C_per_s": "3.8e+12", "log10_rate_constant_per_s": {"rev-vdW-DF2": [9.3, 9.9, 10.3], "r²SCAN+rVV10": [9.2, 9.8, 10.2], "optB88-vdW": [9.3, 9.9, 10.3], "RPBE": [10.3, 10.7, 11.0], "range": [1.1, 0.9, 0.8], "range_without_RPBE": [0.1, 0.1, 0.1]}}, "backward": {"rev-vdW-DF2_zero_point_change_to_the_top_eV": 0.0, "rev-vdW-DF2_prefactor_over_the_top_at_300_°C_per_s": "2.0e+12", "log10_rate_constant_per_s": {"rev-vdW-DF2": [12.5, 12.5, 12.5], "r²SCAN+rVV10": [12.9, 12.8, 12.7], "optB88-vdW": [12.5, 12.5, 12.4], "RPBE": [12.3, 12.3, 12.3], "range": [0.6, 0.5, 0.4], "range_without_RPBE": [0.4, 0.3, 0.3]}}}, "in_rev-vdW-DF2": {"apart": {"Al(C2H5)I*": "Al to 4 Al and 1 Ta; I to 1 Al", "Al(C2H5)*": "Al to 3 Al and 1 Ta", "I*": "I to 2 Al"}, "along_the_path": {"before": {"eV_against_the_top_on_the_structures_mesh": -0.29, "parting_Al1–I9_Å": 2.81, "bonded": "Al to 4 Al and 1 Ta; I to 1 Al"}, "top": {"eV_against_the_top_on_the_structures_mesh": 0.0, "parting_Al1–I9_Å": 4.97, "bonded": "Al to 3 Al and 1 Ta; I to 2 Al"}, "after": {"eV_against_the_top_on_the_structures_mesh": -0.03, "parting_Al1–I9_Å": 5.75, "bonded": "Al to 5 Al; I to 2 Al"}}, "at_the_top": {"bonds_to_the_slab_Å": {"Al1–Al(s)": [2.6, 2.61, 2.68], "Al1–Ta(s)": [2.95], "I9–Al(s)": [2.8, 2.86]}, "own_bonds_Å": {"Al1–C2": 1.99, "C2–H3": 1.1, "C2–H4": 1.1, "C2–C5": 1.53, "C5–H6": 1.1, "C5–H7": 1.1, "C5–H8": 1.1}, "bader_charge_e": "not given, as its basins were doubtful", "work_function_eV": {"clean": 4.01, "with_it": 4.16}, "d_band_centre_of_the_bonded_atoms_when_clean_eV": 0.47, "largest_move_of_a_slab_atom_Å": 0.22, "wavenumbers_cm-1": "32 32 37 43 64 69 100 174 210 227 258 571 596 893 932 985 1152 1204 1362 1392 1434 1446 2913 2922 2953 2978 2983", "structure_Å": "Al1 0.00 0.00 1.21; C2 0.39 -0.13 3.15; H3 -0.14 0.71 3.63; H4 -0.10 -1.05 3.50; C5 1.87 -0.13 3.54; H6 2.38 0.79 3.21; H7 2.00 -0.20 4.63; H8 2.42 -0.97 3.09; I9 -4.39 -1.92 2.56; Ta(s) -1.69 -0.02 -1.21; Al(s) 1.05 -0.01 -1.26; Al(s) -0.37 -2.28 -0.02; Al(s) -0.37 2.26 -0.01; Al(s) -5.82 -2.16 0.09; Al(s) -3.09 -2.19 0.09"}}, "notes": ["In r²SCAN+rVV10 the top lies below the reactants or the products, so the barrier is only the rise to the higher of those."], "doubts": ["Some of these results are doubtful; see the notes after them."], "notes_on_the_results": {"doubts": ["On a rigid slab the saddle has no imaginary mode, so its lowest one is left out of the rates."]}, "run_times": ["a search for a fragment's poses with the learned potential PET-MAD (93 atoms): 618 s on 16 vCPUs (AMD EPYC).", "a search for a step's saddles with the learned potential PET-MAD (93 atoms): 1,374 s on 16 vCPUs (AMD EPYC).", "rev-vdW-DF2 search for a saddle and its ends in our DFT code, with the learned potential PET-MAD choosing the steps, 2 runs (93 atoms): 246 to 1,401 s each on 16 vCPUs (AMD EPYC, Intel Xeon).", "rev-vdW-DF2 relaxation of a slab in our DFT code (84 atoms): 35 s on 16 vCPUs (AMD EPYC).", "rev-vdW-DF2 single point on a slab in our DFT code, with a search for lower electronic states, 3 runs (84 to 93 atoms): 18 to 509 s each on 16 vCPUs (AMD EPYC, Intel Xeon).", "r²SCAN+rVV10 single point on a slab in our DFT code, with a search for lower electronic states, 2 runs (84 to 93 atoms): 126 to 300 s each on 16 vCPUs (AMD EPYC).", "optB88-vdW single point on a slab in our DFT code, with a search for lower electronic states, 2 runs (84 to 93 atoms): 29 to 126 s each on 16 vCPUs (AMD EPYC, Intel Xeon).", "RPBE single point on a slab in our DFT code, with a search for lower electronic states, 2 runs (84 to 93 atoms): 28 to 73 s each on 16 vCPUs (AMD EPYC, Intel Xeon).", "searches for saddles and their ends with a learned potential, and not DFT (93 atoms): 32 s on one shared H100.", "rev-vdW-DF2 force constants of an adsorbate by finite differences in our DFT code, 2 runs (93 atoms): 388 to 864 s each on 16 vCPUs (AMD EPYC, Intel Xeon)."]}